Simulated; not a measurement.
{"formula": "Ba2CoReO6", "space_group": "Fm-3m", "property": "magnetocrystalline anisotropy and orbital moments", "method": {"name": "r²SCAN with spin–orbit coupling, by second variation with a local stand-in for r²SCAN's exchange–correlation kernel in the spins' response", "program": "dft", "known_error": "Our tests hardly cover such a crystal, and so don't give its error."}, "notes": ["Orbital moments are means over a site's atoms, within atomic spheres, in second variation, and positive where parallel to the atom's spin.", "With 4d and 5d ions we have set three insulators against measurements, whose sizes are uncertain by a factor of two or three. For SrRu₂O₆ and NaOsO₃ r²SCAN gave the measured easy axis, but a smaller size, by up to about five times, or fifteen with canting left out. For (NH₄)₂ReF₆, with rubidium standing in for its ammonium, it gave about twice the size that a powder's susceptibility suggests, and the other sign.", "The finest k-mesh has 3,375 points, with 82 empty bands and a smearing of 0.05 eV.", "The anisotropy is for 0 K, and includes the dipolar energy. We haven't tested the orbital moments against measurements.", "The remaining notes are on the crystal's structure and ground state.", "The magnetic orders were compared without spin–orbit coupling, which is strong on Re, and can change which is lowest.", "r²SCAN+U can choose the wrong magnetic order, or give one to a crystal that really has none."], "caution": "Some of these results are doubtful; see the notes after them.", "structure": {"cell": {"a": 8.095}, "sites": [["Ba", "8c", 0.25, 0.25, 0.25], ["Co", "4a", 0, 0, 0], ["Re", "4b", 0.5, 0.5, 0.5], ["O", "24e", 0.2625, 0, 0]], "relaxed_in": "r²SCAN+U (U = 2.3 eV on Co)", "starting_structure": "a calculated one from the Materials Project"}, "values": {"anisotropy_constant_MJ_per_m3": -0.39, "anisotropy_energy_meV_per_magnetic_atom": -0.33, "easy_plane_at_right_angles_to": "[1 −1 1]", "direction_is_clear_of_the_known_error": null, "spin_magnetisation_T": 0.18, "orbital_moments_μB": {"spins along [1 −1 1]": {"Co": 0.118, "Re": -0.089}, "spins along [110]": {"Co": 0.126, "Re": -0.104}}}, "ground_state": {"method": "r²SCAN+U", "program": "dft", "energy_above_hull_meV_per_atom": 12, "magnetic_order": "ferrimagnetic"}, "notes_on_the_results": {"notes": ["These values may be far off, even in sign, since it is an insulator whose Re has 0 of one spin's d orbitals, and none of the other's, over 80% full.", "Spin–orbit coupling is added to the collinear state by second variation. In r²SCAN the spin moments within atomic spheres are Co 2.37, Re −0.29 μB. This calculation leaves out the U, so its moments and gap differ from the ground state's. Without spin–orbit coupling, and on a rough k-mesh, the gap is about 0.1 eV.", "The spins come out lying in the plane at right angles to [1 −1 1]. Along [1 −1 1] they cost 0.325 meV per magnetic atom more, so K = −0.393 MJ/m³, to within about 0.040 from the k-points and their smearing. In our tests on insulators semilocal functionals have missed by as much as this K, so which direction is easiest is in some doubt.", "In meV per magnetic atom, the energy along [110] less that along [1 −1 1] is made of −0.325 from spin–orbit coupling in second variation and +0.000 from the dipolar fields of every atom's moment, an anion's too (without a sample's shape). Half the change in each element's spin–orbit energy is Ba −0.014, Co −0.155, Re +0.136, O −0.012. That splits what two elements cause together equally between them, and would add up to the first part if second order were exact. Here the shares add up to −0.044, which is far from it, so they are at best a rough guide to which element causes the anisotropy.", "The anisotropy field 2|K|/M would be 5.6 T, but no field, magnetic hardness or energy product is given as a value where μ₀M is under 0.2 T.", "The DFT code's own check of how the spins respond is poor here, so second variation may be far off a self-consistent result.", "The remaining notes are on the crystal's structure and ground state.", "The lowest calculated mixture of competing phases rests on the fitted energy of Co, with which that metal's compounds are usually off by 0.1 eV for each of its atoms, and seldom by over 0.3. Alloys and other metal-rich compounds of Co are left out in r²SCAN+U, and one of them might lower the mixture.", "The crystal has moments on Re, which has no U, and in our tests on such compounds so narrow a gap in r²SCAN+U was typically a seventh of HSE06's."]}, "run_times": {"this_property": ["r²SCAN single point with force-theorem magnetic anisotropy (10 atoms, 5×5×5 k-mesh, spin-polarised): 32 s on 4 vCPUs (AMD EPYC).", "r²SCAN single point with force-theorem magnetic anisotropy, 2 runs (10 atoms, 5×5×5 k-mesh, spin-polarised): 33 s (10×10×10 k-mesh for the non-self-consistent bands) and 58 s (15×15×15 k-mesh for the non-self-consistent bands) on 16 vCPUs (AMD EPYC).", "pymatgen, Ewald sums of magnetic dipoles: 1 s on 4 vCPUs (AMD EPYC).", "Together these used 26 vCPU-minutes."]}}